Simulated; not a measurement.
{"formula": "MgHfAu2", "space_group": "P4/mmm", "property": "optical response and colour of a metal", "method": {"name": "r²SCAN", "program": "dft", "known_error": "In our tests on 21 metals, its reflectance near 633 nm missed the measured one by 4 percentage points in the median, but by 19 to 28 in copper, TiN and AuAl₂, and in an earlier test by 38 in VN."}, "notes": ["The spectrum is that of independent particles, without local fields or spin–orbit coupling. The free electrons' damping isn't calculated, but taken as 0.1 eV. The transitions between bands are smeared by 0.1 eV, and their lifetimes, which would smooth peaks and dips, are left out.", "A reflectance is a flat surface's at normal incidence, and the colour is that of its mirror reflection in daylight. They and ε are means over polarisations. The film is free-standing and has that mean ε, and the sunlight is AM1.5G. The sphere is far smaller than the wavelength, and a value for a range is a mean over photon energy.", "r²SCAN puts the filled d bands of Au too high, so any transitions from them begin too low, in a true metal by some tenths of an eV. These are the figures of the magnetic order that is given, and can change much with that order. The plasma energy and colour can be far off if the moments are false.", "The lowest plasmon is taken as the first energy at which ε₁ rises through zero with an ε₂ under 2, or under 5 if that zero is sharp. The strongest peak of energy loss can lie far higher. Over 8 eV ε₁ often grazes zero, so the plasmon can be many eV wide, and another zero could have counted. Its energy hasn't been tested against measurement.", "The remaining notes are on the crystal's structure and ground state.", "r²SCAN can give a metal moments that are too large, or that the real one lacks, and can choose the wrong order."], "caution": "The crystal's structure or ground state is in some doubt; see the notes after the results.", "values": {"unscreened_plasma_energy_of_free_electrons_eV": 6.52, "least_unscreened_plasma_energy_over_polarisations_eV": 6.04, "polarisation_of_plasmon_and_onset": "across c", "lowest_plasmon_eV": 11.96, "interband_onset_eV": null, "reflectance_percent": {"450 nm": 45, "550 nm": 55, "633 nm": 64, "650 nm": 65}, "permittivity_at_633_nm": {"ε1": -7.4, "ε2": 11}, "interband_ε2": {"0.5 eV": 40, "0.75 eV": 32, "1 eV": 30, "1.25 eV": 28, "1.5 eV": 14, "2 eV": 10, "3 eV": 7.5, "5 eV": 8.1}, "plasmonic_quality_−ε1/ε2_at_633_nm": 0.68, "colour_CIELAB": {"L*": 79, "a*": 3, "b*": 11, "C*": 11}, "sunlight_absorbed_by_an_opaque_piece_percent": 33, "daylight_through_a_10_nm_film_percent": 37, "width_of_hyperbolic_range_eV": 0.0, "absorption_of_a_small_sphere_in_water_um2_per_um3": {"400 to 700 nm": 26, "700 to 1350 nm": 4.1}, "mean_interband_ε2_from_800_to_2500_nm": 29}, "structure": {"cell": {"a": 3.206, "c": 7.169}, "sites": [["Mg", "1a", 0, 0, 0], ["Hf", "1b", 0, 0, 0.5], ["Au", "2h", 0.5, 0.5, 0.2423]], "relaxed_in": "r²SCAN", "starting_structure": "a calculated one from the Alexandria database"}, "ground_state": {"method": "r²SCAN", "program": "dft", "energy_above_hull_meV_per_atom": 52, "magnetic_order": "ferromagnetic", "kind_of_order_is_decided_in_this_method": false}, "notes_on_the_results": {"notes": ["The free electrons' plasma energy is 6.52 eV (6.7 across c and 6.0 along c). The plasmon is given for light polarised across c, where the crystal conducts best. That polarisation's ε₁ first rises through zero at 3.56 eV, but with an ε₂ of 9.4 that is too damped to count as a plasmon. The lowest zero that is sharp, or has little loss, is the plasmon at 11.96 eV.", "Up to 8 eV, the mean ε₂ of the transitions between bands has a local peak of 11 at 4.0 eV. For light polarised across c, the ε₂ of the transitions between bands is already over 1 at 0.3 eV, the lowest energy that is looked at, so no onset is given. A clear window, in which it stays under 1 just above the plasmon, is looked for only where the plasmon lies under 5 eV.", "At 633 nm, by axis, ε is −6.6 + 13i across c and −9.1 + 5.6i along c. Depending on the polarisation, it reflects 59% across c and 74% along c, a contrast of 14 points by the unrounded values.", "The absorption of a small sphere of it in water has no strong, clear peak between 0.5 and 5 eV, but rises to 62 μm² per μm³ by 5 eV. The sphere's plasmon needs ε₁ near −3.5 and a small ε₂.", "From 2.80 eV to 3.55 eV, ε₁ is negative for one polarisation and positive for another, and that is the widest of several such stretches. But to count as hyperbolic it has to be larger in size than ε₂ in both, and no such range is 0.05 eV wide. Within that stretch it comes nearest at 2.99 eV, where ε is −2.8 + 9.1i across c and 1.6 + 4.8i along c.", "The remaining notes are on the crystal's structure and ground state.", "Another structure of this formula, one from the Materials Project in space group Fm-3m, lies 50 meV per atom below the crystal.", "The magnetic order is undecided, since the lowest states are too close to rank with confidence."]}, "run_times": {"this_property": ["r²SCAN single point with independent-particle optics (4 atoms, 3,600 k-points, 1,800-point k-mesh for the optics, 67 bands, k·p interpolation between the k-points, spin-polarised): 1.9 min on 4 vCPUs (AMD EPYC)."]}}